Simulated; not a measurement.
{"formula": "MgZrRh4Zn2", "space_group": "P4/mmm", "property": "relaxed structure and formation energy", "method": {"name": "r²SCAN", "program": "dft", "known_error": "On alloys and other crystals with few anions or none in our tests, it missed measured formation enthalpies by 0.05 eV per atom and volumes by 1.5% on average. Its competing phases and elements may have used one too. Put on one zero, their energies agreed within 0.13 meV per atom in nine of ten, but about one magnetic run in fifty ended in another state."}, "notes": ["A learned potential took the relaxation's first steps, and DFT finished it. No distortion of lower symmetry was looked for, except any that an order of spins or orbitals brings, so the crystal may be unstable against one.", "The hull is built from a list of measured and predicted phases of these elements, in the same method. Most of those were relaxed by a learned potential and then loosely by DFT, which in a few left the potential's cell as it was.", "In our tests the cohesive energies of 22 transition metals missed by 0.4 eV per atom on average, and a compound carries its elements' errors in proportion.", "The states at the Fermi level are averaged over about 0.1 eV.", "A label such as Zn1 counts that element's sites, in the structure's order.", "The formation energy is relative to hcp Mg, ω-Zr (lower in r²SCAN than its usual form), fcc Rh and hcp Zn.", "Our list of phases has no other structure of this formula, so none was compared."], "structure": {"cell": {"a": 4.354, "c": 6.166}, "sites": [["Mg", "1a", 0, 0, 0], ["Zr", "1d", 0.5, 0.5, 0.5], ["Rh", "4i", 0, 0.5, 0.2443], ["Zn", "1b", 0, 0, 0.5], ["Zn", "1c", 0.5, 0.5, 0]], "relaxed_in": "r²SCAN", "before_relaxation": {"source": "a calculated one from the Open Quantum Materials Database", "space_group": "P4/mmm", "cell": {"a": 4.399, "c": 6.223}, "sites": [["Mg", "1a", 0, 0, 0], ["Zr", "1d", 0.5, 0.5, 0.5], ["Rh", "4i", 0, 0.5, 0.2437], ["Zn", "1b", 0, 0, 0.5], ["Zn", "1c", 0.5, 0.5, 0]]}}, "values": {"formation_energy_eV_per_atom": -0.69, "energy_above_hull_meV_per_atom": 0, "cohesive_energy_eV_per_atom": 4.7, "band_gap_eV": 0.0, "states_at_fermi_level_per_eV_per_atom": 0.35, "unenhanced_sommerfeld_coefficient_mJ_per_K2_per_mol_of_atoms": 0.83, "density_g_per_cm3": 9.35, "volume_Å3_per_atom": 14.61, "magnetic_order": "none", "dimensions_of_bonding": 3, "is_polar": false, "nearest_neighbours_Å": {"Mg–Rh": 2.65, "Rh–Zn": 2.65, "Zr–Rh": 2.69}, "neighbours": {"Mg": "8 Rh at 2.65 Å and 6 Zn at 3.08 Å", "Zr": "8 Rh at 2.69 Å and 6 Zn at 3.08 Å", "Rh": "2 Mg at 2.65 Å, 4 Zn (2 at 2.65 and 2 at 2.69 Å), 2 Zr at 2.69 Å and 6 Rh (1 at 3.01, 4 at 3.08 and 1 at 3.15 Å)", "Zn1": "8 Rh at 2.69 Å, 4 Zr at 3.08 Å and 2 Mg at 3.08 Å", "Zn2": "8 Rh at 2.65 Å, 4 Mg at 3.08 Å and 2 Zr at 3.08 Å"}, "lowest_mixture_of_other_formulas": [{"formula": "ZrRh4Zn3", "space_group": "P4/mmm", "share_of_atoms": 0.667, "formation_energy_eV_per_atom": -0.68, "structure_is_from": "OQMD"}, {"formula": "Mg3ZrRh4", "space_group": "P4/mmm", "share_of_atoms": 0.333, "formation_energy_eV_per_atom": -0.708, "structure_is_from": "OQMD"}], "energy_above_that_mixture_meV_per_atom": 0}, "notes_on_the_results": {"notes": ["No lower state came from starting with parallel spins."]}, "run_times": {"relaxation_and_ground_state": ["The learned potential PET-MAD, first guess at the structure, which DFT may not use (8 atoms): 12 s on 4 vCPUs (AMD EPYC).", "r²SCAN single point, 5 runs (8 atoms): from 9 s (256 k-points, light settings) to 15 s (720 k-points) on 4 vCPUs (AMD EPYC), summing to 59 s.", "r²SCAN relaxation (8 atoms, 360 k-points, 4 steps): 18 s on 4 vCPUs (AMD EPYC).", "r²SCAN single point with band energies (8 atoms, 392 k-points, bands at 186 k-points): 14 s on 4 vCPUs (AMD EPYC).", "Together these used 6.9 vCPU-minutes."]}}